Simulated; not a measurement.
{"formula": "MoAl2", "space_group": "Cmcm", "property": "Bader charges", "method": {"name": "r²SCAN, with Bader's analysis of the density", "program": "our DFT code", "known_error": "In our tests on over 100 crystals, our DFT code's and VASP's mean charges of an element differed by 0.01 e in the median, and by about 0.3 e at most, in perchlorates, where our DFT code's match a calculation with all the electrons."}, "notes": ["Sites are numbered by element in the order of the structure's list, and are given only where an element's atoms differ by 0.05 e or more.", "A Bader charge is not an oxidation state: in a salt it's usually smaller, and in an alloy it also counts how the atoms share the space.", "Our own script averages the atoms' charges, and gives any maximum of the density on a bond between two like atoms of a non-metal or metalloid to those atoms.", "Electrons between the atoms, as in an electride, count as an atom's unless the density has a maximum there."], "structure": {"cell": {"a": 3.686, "b": 13.293, "c": 3.678}, "sites": [["Mo", "4c", 0, 0.0964, 0.25], ["Al", "4c", 0, 0.4294, 0.25], ["Al", "4c", 0, 0.7477, 0.25]], "relaxed_in": "r²SCAN", "starting_structure": "a calculated one from the Alexandria database"}, "values": {"mean_charges_e": {"Mo": -2.11, "Al": 1.05}, "charges_of_unlike_sites_e": {"Al1": 1.01, "Al2": 1.1}, "mean_basin_volumes_Å3": {"Mo": 25.7, "Al": 9.7}}, "ground_state": {"method": "r²SCAN", "program": "our DFT code", "energy_above_hull_meV_per_atom": 33, "magnetic_order": "none"}, "run_times": {"this_property": ["Our DFT code, r²SCAN single point with Bader charges (6 atoms, 1,080 k-points): 26 s on 4 vCPUs (AMD EPYC)."]}}